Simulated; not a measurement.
{"formula": "RbYbP4O12", "space_group": "P2_1/c", "property": "electric field gradients and quadrupole couplings", "method": {"name": "r²SCAN", "program": "dft", "known_error": "In our tests on 74 crystals, none a known magnet or with a U, 83 quadrupole couplings lay typically 10% from the measured ones, but small ones can be far off, and in four salts with nearly degenerate d orbitals Fe's Mössbauer splittings were mostly 1.6 to 3 times too large."}, "notes": ["The gradients are for atoms at rest. Vzz is the tensor's principal value of largest size. A coupling is the size of eQVzz/h, for the isotope's tabulated quadrupole moment Q (Stone, IAEA, INDC(NDS)-0833, 2021). A site's number counts its element's sites in the structure's order.", "Spin–orbit coupling is left out, which can move the gradients at and beside Yb. In our tests it moved some heavy elements' by next to nothing, and Bi's in Bi₂Se₃ by over half.", "The gradients are those of the magnetic state, whose order, uneven filling of the orbitals or slight distortion can give a site a gradient or an asymmetry that the structure's symmetry forbids. Where it makes a site's atoms differ, the largest is given. An NQR line leaves out the hyperfine field of that order, which would split it.", "The remaining notes are on the crystal's structure and ground state.", "r²SCAN binds trivalent Yb too weakly, by about 0.6 eV for each Yb atom beyond its usual error, and divalent YbCl₂ by 0.4, in our tests against measurement. It also puts Yb's filled 4f levels too high, which narrows the gap of a compound of divalent Yb or closes it.", "Beside the open 4f shell of trivalent Ce, Eu or Yb, the gap in r²SCAN usually opens at the 4f levels, and was 4 to 8 times too narrow in our tests on five oxides.", "With spin–orbit coupling a gap in r²SCAN is usually too narrow, so it needn't be nearer the real one than the gap without.", "r²SCAN can choose the wrong magnetic order, or give one to a crystal that really has none."], "caution": "Some of these results are doubtful; see the notes after them.", "structure": {"cell": {"a": 10.23, "b": 8.811, "c": 12.694, "beta": 124.17}, "sites": [["Rb", "4e", 0.2344, 0.0619, 0.0434], ["Yb", "4e", 0.3159, 0.727, 0.8169], ["P", "4e", 0.0246, 0.0244, 0.2791], ["P", "4e", 0.1988, 0.6123, 0.024], ["P", "4e", 0.3261, 0.1712, 0.3679], ["P", "4e", 0.3892, 0.0919, 0.7419], ["O", "4e", 0.0369, 0.5511, 0.9001], ["O", "4e", 0.0725, 0.5859, 0.7173], ["O", "4e", 0.1347, 0.5938, 0.3022], ["O", "4e", 0.155, 0.157, 0.3447], ["O", "4e", 0.1638, 0.7147, 0.0986], ["O", "4e", 0.2676, 0.0472, 0.5962], ["O", "4e", 0.2798, 0.2101, 0.7554], ["O", "4e", 0.2988, 0.671, 0.9822], ["O", "4e", 0.3709, 0.0265, 0.3358], ["O", "4e", 0.4237, 0.5425, 0.3246], ["O", "4e", 0.4303, 0.2442, 0.4942], ["O", "4e", 0.4759, 0.6768, 0.7433]], "relaxed_in": "r²SCAN", "starting_structure": "a measured one from the Crystallography Open Database"}, "values": {"sites": {"Rb": {"Vzz_1e21_V_per_m2": -3.02, "asymmetry": 0.51, "Vzz_axis": "towards a neighbouring O", "isotope": "87Rb", "quadrupole_coupling_size_MHz": 9.75, "highest_NQR_line_MHz": 5.08}, "Yb": {"Vzz_1e21_V_per_m2": null}, "P1": {"Vzz_1e21_V_per_m2": -7.45, "asymmetry": 0.52}, "P2": {"Vzz_1e21_V_per_m2": -7.38, "asymmetry": 0.58}, "P3": {"Vzz_1e21_V_per_m2": -7.84, "asymmetry": 0.42}, "P4": {"Vzz_1e21_V_per_m2": -7.54, "asymmetry": 0.35}, "O1": {"Vzz_1e21_V_per_m2": 13.0, "asymmetry": 0.52, "isotope": "17O", "quadrupole_coupling_size_MHz": 8.05, "highest_NQR_line_MHz": 2.3}, "O2": {"Vzz_1e21_V_per_m2": 8.29, "asymmetry": 0.23, "isotope": "17O", "quadrupole_coupling_size_MHz": 5.13, "highest_NQR_line_MHz": 1.52}, "O3": {"Vzz_1e21_V_per_m2": 8.86, "asymmetry": 0.05, "isotope": "17O", "quadrupole_coupling_size_MHz": 5.48, "highest_NQR_line_MHz": 1.64}, "O4": {"Vzz_1e21_V_per_m2": 13.3, "asymmetry": 0.36, "isotope": "17O", "quadrupole_coupling_size_MHz": 8.24, "highest_NQR_line_MHz": 2.41}, "O5": {"Vzz_1e21_V_per_m2": 8.47, "asymmetry": 0.38, "isotope": "17O", "quadrupole_coupling_size_MHz": 5.24, "highest_NQR_line_MHz": 1.53}, "O6": {"Vzz_1e21_V_per_m2": 13.7, "asymmetry": 0.42, "isotope": "17O", "quadrupole_coupling_size_MHz": 8.47, "highest_NQR_line_MHz": 2.46}, "O7": {"Vzz_1e21_V_per_m2": 13.2, "asymmetry": 0.52, "isotope": "17O", "quadrupole_coupling_size_MHz": 8.18, "highest_NQR_line_MHz": 2.34}, "O8": {"Vzz_1e21_V_per_m2": 8.79, "asymmetry": 0.03, "isotope": "17O", "quadrupole_coupling_size_MHz": 5.44, "highest_NQR_line_MHz": 1.63}, "O9": {"Vzz_1e21_V_per_m2": 8.63, "asymmetry": 0.16, "isotope": "17O", "quadrupole_coupling_size_MHz": 5.34, "highest_NQR_line_MHz": 1.59}, "O10": {"Vzz_1e21_V_per_m2": 8.36, "asymmetry": 0.15, "isotope": "17O", "quadrupole_coupling_size_MHz": 5.17, "highest_NQR_line_MHz": 1.54}, "O11": {"Vzz_1e21_V_per_m2": 8.77, "asymmetry": 0.04, "isotope": "17O", "quadrupole_coupling_size_MHz": 5.43, "highest_NQR_line_MHz": 1.63}, "O12": {"Vzz_1e21_V_per_m2": 8.87, "asymmetry": 0.11, "isotope": "17O", "quadrupole_coupling_size_MHz": 5.49, "highest_NQR_line_MHz": 1.64}}}, "ground_state": {"method": "r²SCAN", "program": "dft", "energy_above_hull_meV_per_atom": 0, "magnetic_order": "ferromagnetic", "kind_of_order_is_decided_in_this_method": false}, "notes_on_the_results": {"notes": ["In 10²¹ V/m², Vzz comes out as +10.4 (asymmetry 0.88) at Yb. That isn't given as a value, since the f shell may be partly filled, and this calculation can't be relied on for which of its orbitals are filled.", "Where the asymmetry is near 1, Vzz's sign and axis say little.", "The remaining notes are on the crystal's structure and ground state.", "The magnetic order is undecided, since the lowest states are too close to rank with confidence.", "The ground state's band edges weren't searched for again with spin–orbit coupling, so its gap with that may be too wide."]}, "run_times": {"this_property": ["r²SCAN single point with electric field gradients, with its SCF unconverged, 2 runs (72 atoms, 48 k-points, spin-polarised): 16 min each on 16 vCPUs.", "r²SCAN single point with electric field gradients (72 atoms, 48 k-points, spin-polarised): 20 min on 32 vCPUs (Intel Xeon).", "Together these used 19 vCPU-hours."]}}